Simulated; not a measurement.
{"formula": "Mn2Pd5Au5", "space_group": "C2/m", "property": "relaxed structure and formation energy", "method": {"name": "r²SCAN", "program": "dft", "known_error": "On magnetic metals in our tests, it missed measured formation enthalpies by 0.08 eV per atom and volumes by 2% on average. Its competing phases and elements may have used any of our builds. Put on one zero, their energies agreed within 0.13 meV per atom in nine of ten, but about one magnetic run in fifty ended in another state."}, "notes": ["A learned potential took the relaxation's first steps, and DFT finished it. No distortion of lower symmetry was looked for, except any that an order of spins or orbitals brings, so the crystal may be unstable against one.", "The values with spin–orbit coupling rest on a further run, with no atom moved and the spins started along c. All the others leave it out.", "The hull is built from a list of measured and predicted phases of these elements, in the same method. Most of those were relaxed by a learned potential and then loosely by DFT, which in a few left the potential's cell as it was.", "In our tests the cohesive energies of 22 transition metals missed by 0.4 eV per atom on average, and a compound carries its elements' errors in proportion.", "The states at the Fermi level are averaged over about 0.1 eV.", "A label such as Pd1 counts that element's sites, in the structure's order.", "The formation energy is relative to antiferromagnetic δ-Mn (lower in r²SCAN than its usual form), fcc Pd (ferromagnetic in r²SCAN, unlike the real metal; the moments lower that metal by about 10 meV per Pd atom) and fcc Au.", "Our list of phases has no other structure of this formula, so none was compared.", "r²SCAN can give a metal moments that are too large, or that the real one lacks, and can choose the wrong order."], "structure": {"cell": {"a": 11.926, "b": 3.999, "c": 8.941, "beta": 116.19}, "sites": [["Mn", "4i", 0.084, 0, 0.7462], ["Pd", "2a", 0, 0, 0], ["Pd", "4i", 0.1646, 0, 0.4984], ["Pd", "4i", 0.2559, 0, 0.2526], ["Au", "2d", 0, 0.5, 0.5], ["Au", "4i", 0.3336, 0, 0.9991], ["Au", "4i", 0.4152, 0, 0.7471]], "relaxed_in": "r²SCAN", "before_relaxation": {"source": "a calculated one from the Alexandria database", "space_group": "C2/m", "cell": {"a": 12.009, "b": 4.023, "c": 9.015, "beta": 116.05}, "sites": [["Mn", "4i", 0.0842, 0, 0.7461], ["Pd", "2a", 0, 0, 0], ["Pd", "4i", 0.1642, 0, 0.4985], ["Pd", "4i", 0.2564, 0, 0.2531], ["Au", "2d", 0, 0.5, 0.5], ["Au", "4i", 0.3335, 0, 0.9995], ["Au", "4i", 0.4158, 0, 0.7474]]}}, "values": {"formation_energy_eV_per_atom": -0.296, "energy_above_hull_meV_per_atom": 10, "cohesive_energy_eV_per_atom": 3.97, "band_gap_eV": 0.0, "states_at_fermi_level_per_eV_per_atom": 0.29, "unenhanced_sommerfeld_coefficient_mJ_per_K2_per_mol_of_atoms": 0.68, "density_g_per_cm3": 14.12, "volume_Å3_per_atom": 15.94, "magnetic_order": "ferromagnetic", "kind_of_order_is_decided_in_this_method": true, "net_moment_μB_per_formula_unit": 9.39, "formation_energy_with_spin_orbit_eV_per_atom": -0.305, "band_gap_with_spin_orbit_eV": 0.0, "states_at_fermi_level_with_spin_orbit_per_eV_per_atom": 0.3, "dimensions_of_bonding": 3, "is_polar": false, "nearest_neighbours_Å": {"Mn–Pd": 2.76, "Pd–Au": 2.77, "Au–Au": 2.81}, "neighbours": {"Mn": "5 Pd at 2.76 to 2.86 Å and 7 Au at 2.81 to 2.86 Å [cuboctahedron]", "Pd1": "8 Au (4 at 2.81 and 4 at 2.85 Å), 2 Mn at 2.86 Å and 2 Pd at 2.89 Å [cuboctahedron]", "Pd2": "2 Mn at 2.78 and 2.80 Å, 5 Au (4 at 2.81 and 1 at 2.83 Å) and 5 Pd (2 at 2.83 and 3 at 2.85 Å) [cuboctahedron]", "Pd3": "2 Mn at 2.76 Å, 6 Au at 2.77 to 2.86 Å and 4 Pd (2 at 2.83, 1 at 2.85 and 1 at 2.89 Å) [cuboctahedron]", "Au1": "6 Pd (2 at 2.77 and 4 at 2.81 Å), 2 Au at 2.81 Å and 4 Mn at 2.81 Å [cuboctahedron]", "Au2": "5 Pd (1 at 2.80, 2 at 2.81 and 2 at 2.84 Å), 4 Au (1 at 2.82, 2 at 2.83 and 1 at 2.85 Å) and 3 Mn (1 at 2.83 and 2 at 2.86 Å) [cuboctahedron]", "Au3": "3 Au (1 at 2.81, 1 at 2.82 and 1 at 2.85 Å), 7 Pd at 2.81 to 2.86 Å and 2 Mn at 2.84 Å [cuboctahedron]"}, "shortest_distances_of_other_pairs_Å": {"Mn–Mn": 3.95}, "lowest_mixture_of_other_formulas": [{"formula": "MnPd3Au2", "space_group": "Cmmm", "share_of_atoms": 0.476, "formation_energy_eV_per_atom": -0.315, "structure_is_by_analogy": true}, {"formula": "Mn2Pd3Au3", "space_group": "Cmmm", "share_of_atoms": 0.349, "formation_energy_eV_per_atom": -0.396, "structure_is_from": "our own calculations"}, {"formula": "Pd3Au8", "space_group": "C2/m", "share_of_atoms": 0.175, "formation_energy_eV_per_atom": -0.099, "structure_is_from": "Alexandria"}], "energy_above_that_mixture_meV_per_atom": 10}, "notes_on_the_results": {"notes": ["The relaxed crystal is itself among the listed phases, one from Alexandria.", "Its electrons could fill whole bands, but these overlap the next by at least 1.73 eV."]}, "run_times": {"relaxation_and_ground_state": ["The learned potential PET-OMat, first guess at the structure, which DFT may not use (12 atoms): 9 s on 4 vCPUs (AMD EPYC).", "r²SCAN single point (12 atoms, 54 k-points, spin-polarised): 20 s on 4 vCPUs (AMD EPYC).", "r²SCAN single point, 18 runs (spin-polarised): from 14 s (12 atoms, 240 k-points, light settings) to 85 s (24 atoms, 324 k-points) on 16 vCPUs, summing to 10 min.", "r²SCAN relaxation, 3 runs (spin-polarised): from 22 s (12 atoms, 240 k-points, 5 steps) to 1.8 min (24 atoms, 324 k-points, 4 steps) on 16 vCPUs (AMD EPYC), summing to 2.9 min.", "r²SCAN single point with band energies (12 atoms, 648 k-points, bands at 314 k-points, spin-polarised): 59 s on 16 vCPUs (AMD EPYC).", "r²SCAN single point with density of states (12 atoms, 108 k-points, 864-point k-mesh for the density of states, spin-polarised): 42 s on 16 vCPUs (AMD EPYC).", "r²SCAN+SOC single point with density of states (12 atoms, 108 k-points, 864-point k-mesh for the density of states): 78 s on 16 vCPUs (AMD EPYC).", "Together these used 4.4 vCPU-hours."]}}